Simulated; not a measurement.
{"formula": "NbCuGa", "space_group": "Amm2", "property": "Bader charges", "method": {"name": "r²SCAN, with Bader's analysis of the density", "program": "our DFT code", "known_error": "In our tests on over 100 crystals, our DFT code's and VASP's mean charges of an element differed by 0.01 e in the median, and by about 0.3 e at most, in perchlorates, where our DFT code's match a calculation with all the electrons."}, "notes": ["Sites are numbered by element in the order of the structure's list, and are given only where an element's atoms differ by 0.05 e or more.", "A Bader charge is not an oxidation state: in a salt it's usually smaller, and in an alloy it also counts how the atoms share the space.", "Our own script averages the atoms' charges, and gives any maximum of the density on a bond between two like atoms of a non-metal or metalloid to those atoms.", "Electrons between the atoms, as in an electride, count as an atom's unless the density has a maximum there."], "structure": {"cell": {"a": 7.887, "b": 5.018, "c": 8.709}, "sites": [["Nb", "4c", 0.1814, 0, 0], ["Nb", "4c", 0.3142, 0, 0.331], ["Cu", "4c", 0.2486, 0, 0.6675], ["Cu", "4d", 0, 0.2445, 0.2523], ["Ga", "2a", 0, 0, 0.4958], ["Ga", "2b", 0.5, 0, 0.8363], ["Ga", "4e", 0.5, 0.2448, 0.08]], "relaxed_in": "r²SCAN", "starting_structure": "a calculated one from the Materials Project"}, "values": {"mean_charges_e": {"Nb": 0.75, "Cu": -0.46, "Ga": -0.3}, "charges_of_unlike_sites_e": {"Ga1": -0.23, "Ga2": -0.32, "Ga3": -0.32}, "mean_basin_volumes_Å3": {"Nb": 15.9, "Cu": 13.1, "Ga": 14.1}}, "ground_state": {"method": "r²SCAN", "program": "our DFT code", "energy_above_hull_meV_per_atom": 51, "magnetic_order": "none"}, "notes_on_the_results": {"notes": ["The remaining notes are on the crystal's structure and ground state.", "The crystal lies 51 meV per atom above another structure of this formula, one from our own calculations in space group Cmcm."]}, "run_times": {"this_property": ["Our DFT code, r²SCAN single point with Bader charges (12 atoms, 480 k-points): 66 s on 4 vCPUs (AMD EPYC)."]}}